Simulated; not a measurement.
{"formula": "YAu2Ga", "space_group": "P6_3/mmc", "property": "Mössbauer parameters", "of": {"nucleus": "197Au"}, "method": {"name": "r²SCAN", "program": "dft", "known_error": "Those of linear gold(I) were 11 to 38% too small, and those of square-planar gold(III) up to 1.9 mm/s off, most of all where the measured one is near zero."}, "notes": ["Spin–orbit coupling is left out, which can move the gradients at and beside Au. In our tests it moved some heavy elements' by next to nothing, and Bi's in Bi₂Se₃ by over half.", "The line was fitted to shifts from −1.47 to +2.45 mm/s, so one outside that range may be further off."], "structure": {"cell": {"a": 4.533, "c": 9.064}, "sites": [["Y", "2c", "1/3", "2/3", 0.25], ["Au", "4f", "1/3", "2/3", 0.5875], ["Ga", "2a", 0, 0, 0]], "relaxed_in": "r²SCAN", "starting_structure": "a calculated one from the Alexandria database"}, "values": {"sites": {"Au": {"isomer_shift_mm_per_s": null, "quadrupole_splitting_mm_per_s": -0.24, "Vzz_1e21_V_per_m2": -2.25, "asymmetry": 0, "Vzz_axis": "along c (along its bonds to Au and Y)"}}}, "ground_state": {"method": "r²SCAN", "program": "dft", "energy_above_hull_meV_per_atom": 17, "magnetic_order": "none"}, "notes_on_the_results": {"notes": ["The parameters are for atoms at rest. Velocities are for the γ ray of 77.3 keV. The splitting has the sign of eQVzz, for the ground level's tabulated quadrupole moment Q of +547 mb (Stone, IAEA, INDC(NDS)-0833, 2021).", "At Au the isomer shift comes out as +3.98 mm/s.", "By Löwdin's projections in the DFT code, Au's d orbitals hold 9.58 electrons, and dxy + dx²−y² − (dxz + dyz)/2 − dz² is −0.01, with z along the axis of Vzz. These counts move charge from anions to cations, so they compare only between sites with like neighbours, and to about 0.03 electron. A positive imbalance makes Vzz more positive, but uneven p orbitals, which aren't counted, often outweigh it.", "The isomer shift is against a source in Pt, from the density at the nucleus by a straight line that is fitted to the measured shifts of 12 sites. It misses those by nearly a fifth of their range, so the shift isn't given as a value."]}, "run_times": {"this_property": ["r²SCAN single point with electric field gradients (8 atoms, 2,916 k-points): 70 s on 4 vCPUs (Intel Xeon).", "r²SCAN single point with electric field gradients on a coarser k-mesh as a check (8 atoms, 1,372 k-points): 38 s on 4 vCPUs (Intel Xeon).", "r²SCAN single point (8 atoms, 726 k-points): 22 s on 4 vCPUs (AMD EPYC).", "Together these used 8.7 vCPU-minutes."]}}